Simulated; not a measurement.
{"formula": "BaCaMgSbAs", "space_group": "Cmc2_1", "property": "large polarons", "method": {"name": "r²SCAN+rVV10, by Fröhlich's model and Feynman's solution of it, from the band masses, the Born charges and the vibrations at Γ, with the response to a field in r²SCAN", "program": "dft", "known_error": "In our tests on six simple semiconductors and halides, the electrons' coupling lay within 20% of the value that follows from measurements in five (listed by Devreese, arXiv:cond-mat/0004497) and was half of it in CuCl (whose measured phonon we took from memory), and holes, edges of d or f bands and compounds of Pb, Bi or Po weren't tested."}, "notes": ["Spin–orbit coupling is left out. Where an edge is made of the levels of Sb or As, other than s levels, it can change that carrier's mass severalfold, and the other values change with the mass.", "Masses are in electron masses, at the polar phonons' energy from each band edge, and α is the Fröhlich coupling. The model leaves out short-range forces, which can trap a carrier whatever its α.", "Here k is in the reciprocal vectors of the cell that is given.", "The remaining notes are on the crystal's structure and ground state.", "Without spin–orbit coupling, a narrow gap in r²SCAN+rVV10 of a compound of Sb, Te, Hg or Tl can be too wide as well as too narrow."], "caution": "Some of these results are doubtful; see the notes after them.", "values": {"electron_frohlich_coupling": 0.933, "electron_polaron_binding_meV": 21, "electron_polaron_mass_m_e": 0.41, "hole_frohlich_coupling": 1.01, "hole_polaron_binding_meV": 22, "hole_polaron_mass_m_e": 0.5, "mean_longitudinal_polar_phonon_meV": 22}, "structure": {"cell": {"a": 4.596, "b": 18.399, "c": 7.204}, "sites": [["Ba", "4a", 0, 0.1913, 0], ["Ca", "4a", 0, 0.0203, 0.2775], ["Mg", "4a", 0, 0.4113, 0.117], ["Sb", "4a", 0, 0.1648, 0.511], ["As", "4a", 0, 0.4478, 0.4893]], "relaxed_in": "r²SCAN+rVV10", "starting_structure": "a calculated one from the Open Quantum Materials Database"}, "ground_state": {"method": "r²SCAN+rVV10", "program": "dft", "energy_above_hull_meV_per_atom": 8, "magnetic_order": "none"}, "notes_on_the_results": {"notes": ["ε∞ is 8.52 and ε₀ is 16.6, and 1/ε∞ − 1/ε₀, as a mean over directions, is 0.0571. The longitudinal polar modes that screen most lie between 13 and 34 meV.", "Electrons, at the zone-boundary point k = (0, 1, 0): the conductivity mass is 0.33, and α uses ⟨√m⟩² = 0.41. Summed over the polar modes, α is 0.93, and with a mean phonon of 22 meV the length √(ħ/2mω) is 20.6 Å. The polaron is bound by 20.5 meV, and its mass is 0.41. With the band's anisotropy, the coupling is taken to add to the polaron's mass as α = 1.17 would in a round band. By direction and band, the masses run from about 0.15 to 0.89 or more, so one mass stands for them only roughly.", "Holes, at Γ: the conductivity mass is 0.38, and α uses ⟨√m⟩² = 0.49. Summed over the polar modes, α is 1.01, and with a mean phonon of 22 meV the length √(ħ/2mω) is 18.8 Å. The polaron is bound by 22.5 meV, and its mass is 0.50. With the band's anisotropy, the coupling is taken to add to the polaron's mass as α = 1.44 would in a round band. By direction and band, the masses run from about 0.15 to 1.7 or more, so one mass stands for them only roughly.", "With so narrow a calculated gap, ε∞ and a light band's mass can be far off, and the polarons' values with them."]}, "run_times": {"this_property": ["r²SCAN+rVV10 finite-difference Γ-point phonons with their ground state (10 atoms, 120 k-points): 4.5 min on 16 vCPUs (AMD EPYC).", "r²SCAN DFPT permittivity and Born charges with their ground state (10 atoms, 120 k-points, 360-point k-mesh for the density and further k-points of its own for the field's response): 75 s on 16 vCPUs (AMD EPYC).", "r²SCAN+rVV10 single point with band energies, 2 runs (10 atoms, 120 k-points, bands at 56 k-points): 13 to 19 s each on 16 vCPUs.", "Together these used 1.7 vCPU-hours."]}}